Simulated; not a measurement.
{"formula": "PdAu5In2", "space_group": "Pbam", "property": "orbital make-up of the electronic states", "method": {"name": "r²SCAN, with Löwdin's projections of the states", "program": "our DFT code", "known_error": "In our tests on 61 crystals, our DFT code and VASP agreed within 0.05 eV on a centre and 1 point on a share nine times in ten, but another choice of orbitals often changes a share by 10 to 60% of itself, and typically moves a centre by 0.1 eV, or by 0.3 for an early metal's d and 0.7 for a metal's p."}, "notes": ["Our DFT code projects the states on free atoms' orbitals, made orthogonal by Löwdin's method, and our own script averages over energy, so counts and shares are approximate.", "A shell's centre is the mean energy of the middle 80% of its filled states, over all its element's atoms, and its marks are the means around their 10% and 90% points. Its count includes its share of the bonds, so a formally empty shell has one too.", "Energies are from the Fermi level, and states are counted down to −12 eV, or −17 for In 5s and In 5p. A shell may have gaps between its marks, so its centre is a mean and needn't be a level. Weight in a distant band can pull a mark far out, and the centre too.", "Densities of states are of both spins, and are converged to about 5%, except beside narrow peaks and in dips. Those at the Fermi level are averaged over about 0.1 eV, so beside a steep edge they take in its tail.", "The rest of the states lies in shells that aren't named, such as most elements' outer s, or in no orbital, as between the atoms. Most metals' empty p shells aren't projected on, so their neighbours' counts and shares take in part of that weight.", "These states are calculated without spin–orbit coupling, which would split Au 5d and In 5p."], "values": {"filled_shells": {"Pd 4d": {"electrons_per_atom": 9.4, "centre_eV": -2.8, "lower_mark_eV": -5.1, "upper_mark_eV": -1.6}, "Au 5d": {"electrons_per_atom": 9.7, "centre_eV": -4.79, "lower_mark_eV": -6.4, "upper_mark_eV": -2.9}, "In 5s": {"electrons_per_atom": 1.3, "centre_eV": -6.28, "lower_mark_eV": -9.1, "upper_mark_eV": -1.5}, "In 5p": {"electrons_per_atom": 2.3, "centre_eV": -4.29, "lower_mark_eV": -7.6, "upper_mark_eV": -0.5}}, "states_at_the_fermi_level_per_eV_per_atom": 0.34, "mean_states_per_eV_per_atom_in_ranges_from_the_fermi_level": {"−1.5 to 0 eV": 0.29, "−0.3 to 0 eV": 0.37, "0 to 0.3 eV": 0.33, "0 to 1.5 eV": 0.3}, "shares_at_the_fermi_level_percent": {"In 5p": 36, "Au 5d": 19, "Pd 4d": 12, "In 5s": 8, "the rest": 25}, "states_at_the_fermi_level_per_eV_per_atom_of_its_element": {"Pd 4d": 0.34, "Au 5d": 0.1, "In 5s": 0.11, "In 5p": 0.49}}, "structure": {"cell": {"a": 5.894, "b": 11.816, "c": 4.122}, "sites": [["Pd", "2a", 0, 0, 0], ["Au", "2c", 0, 0.5, 0], ["Au", "4g", 0.0067, 0.2511, 0], ["Au", "4h", 0.2476, 0.627, 0.5], ["In", "4h", 0.236, 0.8811, 0.5]], "relaxed_in": "r²SCAN", "starting_structure": "a calculated one from the Alexandria database"}, "ground_state": {"method": "r²SCAN", "program": "our DFT code", "energy_above_hull_meV_per_atom": 15, "magnetic_order": "none"}, "notes_on_the_results": {"notes": ["Within 1.5 eV of the Fermi level the density of states, per eV and atom and averaged over about 0.1 eV, is highest (0.44) at −0.60 eV. Within 1.5 eV of the Fermi level it is lowest (0.15) at −1.20 eV."]}, "run_times": {"this_property": ["Our DFT code, r²SCAN single point with density of states (16 atoms, 162 k-points, 1,056-point k-mesh for the density of states): 89 s on 16 vCPUs (Intel Xeon)."]}}